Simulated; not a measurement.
{"material": "amorphous Ge₄₆Si₁₅Se₃₄Te₅", "nominal_atomic_percent": {"Ge": 46.0, "Se": 34.0, "Si": 15.0, "Te": 5.0}, "how_its_cells_were_made": "A learned potential (a NEP) cooled 6 melts of about 100 atoms (starting temperature 1200 K) at 0.7 K/ps, under 0.3 GPa, and another, PET-MAD, annealed them. VASP, in r²SCAN+rVV10 without spin, then relaxed each glass's atoms and volume at 0 K. The melts were cooled under a load, which was chosen to bring six trial glasses near their measured densities. So fast a quench leaves more disorder than a real glass has, and the composition may really crystallise or unmix.", "cell": "Number 2 of 6. One cell's values scatter about the glass's.", "atoms_in_the_cell": {"Ge": 46, "Se": 34, "Si": 15, "Te": 5}, "structure": {"method": "A learned potential's quench, last relaxed in r²SCAN+rVV10 by our DFT code.", "cubic_cell_side_angstrom": 13.672, "positions_angstrom": {"Ge": [[5.12, 9.21, 10.26], [1.65, 1.86, 12.71], [12.38, 9.52, 13.24], [2.16, 3.93, 0.61], [5.79, 4.32, 12.03], [6.74, 9.76, 12.02], [4.04, 0.75, 9.82], [6.0, 13.34, 4.85], [8.18, 13.26, 6.17], [0.1, 0.86, 1.93], [6.5, 11.68, 2.98], [7.38, 2.22, 11.67], [0.55, 6.73, 11.9], [2.37, 0.1, 2.74], [3.6, 6.12, 0.78], [6.79, 8.52, 0.6], [2.0, 7.7, 4.67], [8.11, 13.22, 1.64], [3.96, 7.19, 3.0], [13.28, 11.73, 6.0], [6.04, 6.13, 0.14], [2.71, 13.55, 11.64], [3.98, 11.99, 13.08], [9.16, 8.52, 1.64], [1.74, 12.34, 4.72], [12.72, 13.22, 11.4], [3.83, 2.82, 8.32], [11.75, 13.04, 2.02], [3.7, 4.38, 10.37], [13.11, 1.17, 13.25], [11.44, 3.34, 4.36], [13.61, 3.16, 3.06], [9.68, 1.9, 10.86], [6.39, 0.23, 10.38], [5.55, 10.89, 8.51], [7.47, 12.48, 8.56], [10.01, 9.95, 13.41], [3.79, 12.95, 5.92], [7.87, 1.66, 0.39], [3.67, 12.49, 8.33], [3.11, 9.95, 11.69], [9.95, 12.34, 0.26], [6.84, 5.01, 2.22], [9.35, 11.7, 9.96], [1.17, 11.61, 10.96], [10.24, 13.28, 11.67]], "Se": [[2.36, 8.47, 6.92], [8.58, 11.07, 4.77], [9.43, 7.5, 10.55], [11.87, 11.2, 3.71], [6.29, 2.8, 8.42], [5.27, 9.93, 6.28], [5.0, 9.27, 2.16], [8.69, 9.15, 7.64], [7.68, 7.56, 4.46], [12.99, 8.77, 11.11], [2.4, 1.37, 5.96], [1.68, 4.78, 7.0], [11.34, 11.57, 8.59], [12.87, 6.97, 8.24], [4.39, 13.01, 1.63], [12.66, 8.2, 1.63], [7.56, 3.07, 4.99], [1.85, 9.97, 3.55], [9.75, 1.48, 8.48], [13.21, 1.11, 9.61], [9.67, 6.44, 0.3], [10.98, 3.84, 11.48], [1.51, 11.5, 8.54], [10.31, 5.42, 3.96], [2.53, 6.8, 10.14], [13.45, 6.67, 4.43], [5.0, 5.43, 6.07], [12.4, 0.35, 6.1], [5.77, 7.04, 9.31], [2.4, 4.0, 3.29], [1.53, 3.72, 11.25], [6.39, 12.21, 12.35], [8.69, 5.42, 7.63], [11.84, 3.84, 6.68]], "Si": [[13.49, 10.12, 2.49], [6.84, 4.29, 6.81], [11.65, 0.17, 8.24], [9.82, 2.74, 1.23], [9.02, 9.69, 11.25], [11.68, 3.02, 13.49], [3.34, 2.0, 3.97], [13.26, 5.56, 6.46], [7.97, 7.29, 8.77], [9.25, 4.95, 1.99], [5.86, 6.23, 4.1], [7.4, 9.41, 5.79], [1.46, 6.75, 8.11], [5.73, 1.87, 3.98], [6.29, 2.72, 1.85]], "Te": [[9.84, 1.06, 3.26], [4.57, 2.58, 13.66], [2.24, 8.2, 13.53], [13.02, 4.84, 0.99], [0.36, 11.45, 0.43]]}}, "density": {"method": "The volume that VASP's r²SCAN+rVV10 gave after the learned potential's quench.", "known_error": "It was about 4% under the measured density in 32 chalcogenide glasses and films.", "g_per_cm3": 4.6}, "thermal_conductivity": {"method": "Calculated by the harmonic theory of Allen and Feldman, in r²SCAN+rVV10 without spin, by our plane-wave PAW DFT code. That relaxed the cell's atoms again at its volume, to 0.003 eV/Å, and found its force constants by perturbation theory, at 300 eV and Γ. They were interpolated to 4×4×4 wavevectors. The long-ranged forces of the Born charges are left out in this cell, where the filled and empty levels at that k-point, which may be a defect's, lie within 0.5 eV, and the levels there are smeared by 0.05 eV. A mode's diffusivity sums its couplings to the others by the heat flux, and we gave that sum's delta function a Gaussian's standard deviation of 0.48 meV, which is four spacings of the lower half of the modes. The modes have Bose–Einstein statistics, and the structure is frozen at every temperature. Anharmonicity, the long free paths of sound waves, any electrons' heat and a film's interfaces are left out.", "known_error": "It usually reads low, and it failed its check on changes. For about 35 chalcogenide glasses and films at room temperature, it gave a median of about 0.75 of the measured value, and 0.6 to 1.15 for eight in ten. Most bulk selenides read about 0.7, as did Ge₂Sb₂Te₅, the best-measured film, while one laboratory's films and two Te-rich glasses mostly read high. It followed the changes among bulk Ge–Ga–Se glasses, but among like tellurides it did worse than assuming none. Other temperatures are unchecked, and many such glasses soften or crystallise below 600 K.", "at_300_k_w_per_m_k": 0.223, "along_x_y_and_z_at_300_k_w_per_m_k": [0.227, 0.213, 0.23], "by_temperature_w_per_m_k": {"100 K": 0.194, "150 K": 0.211, "200 K": 0.218, "250 K": 0.221, "300 K": 0.223, "400 K": 0.225, "500 K": 0.226, "600 K": 0.227}}, "run_times": ["r²SCAN+rVV10 relaxation, perturbation theory and Allen–Feldman sums in our DFT code (100 atoms): 774 s on 16 vCPUs (AMD EPYC)."]}